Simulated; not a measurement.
{"step": "Si2H6* → 2 SiH3*", "covered_by": "Cl*, 14 in the cell, or 10.3 a nm²", "face": "C54-TiSi₂(111)", "about": "Part of a network of reactions for the thermal atomic layer deposition of TiSi2 on itself. The slab was cut from the crystal at rev-vdW-DF2's lattice (a = 4.805, b = 8.267, c = 8.541 Å), and is 6.9 Å thick, with its lowest 42% of atoms held and Si outermost. In rev-vdW-DF2 it had the lowest surface energy of 26 endings of 9 low-index faces that aren't polar, each in its smallest cell, at chemical potentials midway between those of the film's equilibria with its two neighbouring solids. In rev-vdW-DF2's tests of this slab with Cl, CO and an adatom, a finer k-mesh than the energies' moved an energy of adsorption by up to 0.01 eV (1.1%), a wider cell (where the site was the same) by 0.006 eV (0.5%), and more held layers by 0.04 eV (3.5%), where the percentages are of those energies' mean size. The film is taken to be this form of the crystal, though it may grow in another, or be amorphous.", "method": "Plane-wave PAW DFT in our DFT code. rev-vdW-DF2 made the structures and vibrations, from starts that learned potentials proposed, and r²SCAN+rVV10, optB88-vdW and RPBE are single points on those structures. optB88-vdW is close kin to rev-vdW-DF2, so their agreement shows little. RPBE has no dispersion, so it binds large fragments too weakly, to the slab and to each other. A star marks what is adsorbed. Energies are electronic, with no zero-point energy unless they say so. PET-MAD ran with D3 dispersion. The slab is Ti24Si48, with its lowest 30 atoms held, in a cell of 1.36 nm² by 27.5 Å, with a dipole correction. Its k-mesh is 2×2 shifted for structures and 3×3 for energies, which are extrapolated from a Gaussian smearing of 0.2 eV. Each energy had a search for lower electronic states. rev-vdW-DF2's also tested for a magnet, and the other methods have spin only where it found one. In a bond or a structure the slab's atoms are marked (s) and the layer's (l), and z is from the slab's highest atom under the layer alone. Atoms count as bonded within 1.22 times the sum of their covalent radii plus 0.1 Å, and hollows of different stacking aren't told apart. Wavenumbers are with the slab held still, so by the reduced mass the stretch of a bond to one of its atoms is too low, by up to about half where that atom is much the lighter. The layer is held still too, so the stretch of a heavy atom's bond to one of its light atoms can be several times too low. The layer's copies are spectators, and whatever the equation names is added to them. Every structure has that same count, which stay whole on the slab but are arranged anew, and its energy is taken against the layer alone, as its own search arranged it, which needn't be the lowest way. What is added can squeeze the spectators into the rest of a small cell, which can cost more than on a wide face at this coverage. Only a metal atom that is added, bare or in a complex, may bond to spectators, and not if one of its ligands is their like. Any other bond to one counts as another species, and so as another step. Whether such a layer would form, or last at a process's temperature, isn't tested here. Each reactant and product is at its lowest found, in a cell of its own with the whole layer. But Si2H6* was sought by landing the free molecule, so a lower form may lie behind a barrier. A path may pass through such a form, and the values still count from the given one.", "the_layer_alone_in_rev-vdW-DF2": {"copies_by_their_bonds": {"Cl to 1 Si and 1 Ti": 6, "Cl to 1 Si": 6, "Cl to 1 Si and 2 Ti": 2}, "it_rebuilds_the_face": "It moves atoms of the slab by up to about 1.6 Å."}, "search": "The learned potential PET-MAD began 36 scans and 80 guesses with the bonds half made, tried tops in 64 further arrangements of the spectators, and refined the lowest.", "known_errors": ["Against 15 barriers of small molecules on Ru, Rh, Ir and NiAl, derived from measurements (three are those of functionals that match molecular beams, one of them RPBE), the mean absolute error was 0.41 eV (46% of the mean size) in rev-vdW-DF2, 0.50 (55%) in r²SCAN+rVV10, 0.35 (39%) in optB88-vdW and 0.16 (18%) in RPBE. On average rev-vdW-DF2 put the 7 from the gas 0.56 eV (77%) too low, the 5 splittings on the surface 0.29 eV (31%) too low and the 3 recombinations 0.28 eV (22%) too high. In rev-vdW-DF2, 29 differences between them of over 0.2 eV (0.87 on average) were 58% off, and 86% had the right sign. So rev-vdW-DF2 missed our pass mark (0.2 eV and 25%, with differences under 50% off and 85% right in sign). RPBE met it. Trends between faces are barely tested. No measured case had a halogen, a precursor or a large ligand, or was on Mo or a silicide.", "That check is of clean faces. Among spectators only two values were checked, water's binding among O on Ru and CO's barrier to burning among O on Rh (with 0.44 of a layer, against the measured 0.5), and the mean absolute error was 0.18 eV (20% of the mean size) in rev-vdW-DF2, 0.33 (37%) in r²SCAN+rVV10, 0.18 (21%) in optB88-vdW and 0.27 (30%) in RPBE. These are too few for a pass.", "A lower arrangement may exist. A fragment that is no step's reactant has seldom had such a start.", "Of 161 random states and tops on covered faces, a search twice as long from another seed found one lower by over 0.1 eV for 29 (18%), by 1.12 eV at most, and only a higher one for 25. It found one for 1 of the 2 that had none.", "In 14 random cases with no spin in the narrower cells, VASP's r²SCAN+rVV10 gave the saddles' heights over their two ends within 0.008 eV of this program's on average (1.0% of their mean size), and 0.04 eV at worst."], "outcome": "Its barrier is unknown, which doesn't show that the step is slow. The search with the potential found no path from these reactants to these products. That may mean that the layer leaves it no room or reacts with it, or only that the search failed.", "reaction_energy_eV": {"covered": {"rev-vdW-DF2": 0.72, "r²SCAN+rVV10": 0.72, "optB88-vdW": 0.81, "RPBE": 1.86, "range": "1.14 eV, 111% of their mean size (0.09 eV without RPBE)", "signs": "agree"}, "clean": {"rev-vdW-DF2": -0.34, "r²SCAN+rVV10": -0.37, "optB88-vdW": -0.3, "RPBE": -0.29}}, "notes": ["On the clean face's lowest proposed path DFT found no saddle, as it only falls towards the products, so there is no top to compare.", "Si2H6* is bound differently on the clean face (Si to 1 Si and 1 Ti; H to 1 Si and 1 Ti), so the two faces' values are of unlike states."], "doubts": ["Some of these results are doubtful; see the notes after them."], "notes_on_the_results": {"doubts": ["Si2H6*, with the layer, moves an atom of the slab by about 2.01 Å, so it doesn't simply lie on the face as that was cut.", "In rev-vdW-DF2 1 of 5 starts of Si2H6* didn't stay as they were. The lowest of those moved an atom of the surface by 2.4 Å, 0.74 eV below the given state, which may be short-lived.", "On PET-MAD 6 of 56 starts of Si2H6* broke up, so it may split where it reaches the slab, as most of those starts put it in a ready hole in the layer. Its state is only the lowest that stayed whole.", "In rev-vdW-DF2 2 of 5 starts of Si2H6* on the clean face didn't stay as they were. The lowest of those became SiH3SiH2* + H*, 0.02 eV below the given state, which may be short-lived.", "SiH3*, with the layer, moves an atom of the slab by about 2.11 Å, so it doesn't simply lie on the face as that was cut."]}, "run_times": ["a search for a fragment's layers with the learned potential PET-MAD (96 atoms): 2,036 s on 16 vCPUs (AMD EPYC).", "anneals by molecular dynamics, and relaxations with a learned potential, and not DFT (86 atoms): 77 s on one shared H100.", "relaxations with a learned potential, and not DFT (86 atoms): 2 s on one shared H100.", "rev-vdW-DF2 relaxation of a slab in our DFT code, 4 runs (86 atoms): 74 to 149 s each on 16 vCPUs (AMD EPYC).", "rev-vdW-DF2 single point on a slab in our DFT code, with a search for lower electronic states (86 atoms): 231 s on 16 vCPUs (AMD EPYC).", "a search for a fragment's poses with the learned potential PET-MAD (80 atoms): 400 s on 16 vCPUs (AMD EPYC).", "a search for a step's saddles with the learned potential PET-MAD, 2 runs (80 to 94 atoms): 1,278 to 2,261 s each on 16 vCPUs (AMD EPYC).", "a search for a fragment's poses among spectators with the learned potential PET-MAD (94 atoms): 607 s on 16 vCPUs (AMD EPYC)."]}